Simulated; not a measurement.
{"series": "Core levels after a step on α-cristobalite SiO₂(101) with 4.9 single silanols per nm²: first InMe₃ binds at O–H and loses Me as CH₄; and in this step HY replaces the grafted group's Me with Y, releasing CH₄", "what_changes": "the molecule HY", "about": "These values are gathered from the members' own records, and the series may have further members that aren't given here. A pair of members is compared in the methods that have both. The methods disagree on it if two put it in opposite orders, each by more than any stated margin, and it's otherwise too close to tell if one is within that margin. Signs are counted likewise. A percentage is null where the mean size is within the margin. Agreement between methods doesn't show that they're right.", "quantities": [{"quantity": "In 3d5/2 binding energy from the clean face's vacuum level, in eV", "methods_and_checks": ["Plane-wave PAW DFT in VASP 6.6.1, as the difference of total energies with and without a core hole, corrected on a surface for the hole's periodic images. Each functional takes the same structure, which r²SCAN+rVV10 in our DFT code relaxed, mostly from a learned potential's proposal. Each element's binding energies are tied to one measured line, so the functionals' agreement on their size shows little, and it's their changes between members that test them. The runs have a frozen core, and on our test molecules r²SCAN's 2p shifts of Al, Si, P and S were on average 6 to 7% larger than all-electron PySCF's, by up to 0.6 eV, and some metals' were off by as large a share or more. A small shift whose initial- and final-state parts nearly cancel can be off by a larger one. A member with unlike atoms of an element gives the sort that its note names. Unless the quantity names an element, that atom can be of another element from one member to the next, as the one that binds comes first. Outside metals each face has its own zero, its vacuum level, so a change of binding energy between faces includes that of their potentials, and spectra wouldn't show it as it stands. Members can differ in their site and coverage, and their own records have the known errors."], "members": [{"member": "H₂O", "note": "3d5/2 of In in CH4InO, bonded to O and C, and to 2 O of the surface; its sort is unchecked against measurements", "r²SCAN": 451.09, "HSE06": 451.14, "PBEsol": 451.03}, {"member": "NH₃", "note": "3d5/2 of In in CH5InN, bonded to N and C, and to 2 O of the surface; its sort is unchecked against measurements", "r²SCAN": 451.15, "HSE06": 451.2, "PBEsol": 451.09}], "agreement": {"margin": 0.1, "all methods": {"on_each_member's_sign": {"agree": 2, "disagree": 0}, "on_each_pair's_order": {"agree": 0, "disagree": 0, "too_close_to_tell": 1}}, "HSE06 against r²SCAN": {"on_each_member's_sign": {"agree": 2, "disagree": 0}, "on_each_pair's_order": {"agree": 0, "disagree": 0, "too_close_to_tell": 1}, "mean_difference": 0.05, "mean_absolute_difference_as_percent_of_the_mean_size": 0.0, "mean_absolute_difference_in_changes_between_members_as_percent_of_their_mean_size": null}, "PBEsol against r²SCAN": {"on_each_member's_sign": {"agree": 2, "disagree": 0}, "on_each_pair's_order": {"agree": 0, "disagree": 0, "too_close_to_tell": 1}, "mean_difference": -0.06, "mean_absolute_difference_as_percent_of_the_mean_size": 0.0, "mean_absolute_difference_in_changes_between_members_as_percent_of_their_mean_size": null}}}, {"quantity": "C 1s binding energy from the clean face's vacuum level, in eV", "methods_and_checks": ["Plane-wave PAW DFT in VASP 6.6.1, as the difference of total energies with and without a core hole, corrected on a surface for the hole's periodic images. Each functional takes the same structure, which r²SCAN+rVV10 in our DFT code relaxed, mostly from a learned potential's proposal. Each element's binding energies are tied to one measured line, so the functionals' agreement on their size shows little, and it's their changes between members that test them. The runs have a frozen core, and on our test molecules r²SCAN's 2p shifts of Al, Si, P and S were on average 6 to 7% larger than all-electron PySCF's, by up to 0.6 eV, and some metals' were off by as large a share or more. A small shift whose initial- and final-state parts nearly cancel can be off by a larger one. A member with unlike atoms of an element gives the sort that its note names. Unless the quantity names an element, that atom can be of another element from one member to the next, as the one that binds comes first. Outside metals each face has its own zero, its vacuum level, so a change of binding energy between faces includes that of their potentials, and spectra wouldn't show it as it stands. Members can differ in their site and coverage, and their own records have the known errors."], "members": [{"member": "H₂O", "note": "1s of C in CH4InO, bonded to 3 H and In; its sort is unchecked against measurements", "r²SCAN": 290.17, "HSE06": 290.23, "PBEsol": 290.26}, {"member": "NH₃", "note": "1s of C in CH5InN, bonded to 3 H and In; its sort is unchecked against measurements", "r²SCAN": 290.1, "HSE06": 290.15, "PBEsol": 290.19}], "agreement": {"margin": 0.1, "all methods": {"on_each_member's_sign": {"agree": 2, "disagree": 0}, "on_each_pair's_order": {"agree": 0, "disagree": 0, "too_close_to_tell": 1}}, "HSE06 against r²SCAN": {"on_each_member's_sign": {"agree": 2, "disagree": 0}, "on_each_pair's_order": {"agree": 0, "disagree": 0, "too_close_to_tell": 1}, "mean_difference": 0.055, "mean_absolute_difference_as_percent_of_the_mean_size": 0.0, "mean_absolute_difference_in_changes_between_members_as_percent_of_their_mean_size": null}, "PBEsol against r²SCAN": {"on_each_member's_sign": {"agree": 2, "disagree": 0}, "on_each_pair's_order": {"agree": 0, "disagree": 0, "too_close_to_tell": 1}, "mean_difference": 0.09, "mean_absolute_difference_as_percent_of_the_mean_size": 0.0, "mean_absolute_difference_in_changes_between_members_as_percent_of_their_mean_size": null}}}, {"quantity": "shift from the substrate's own line, of a surface atom that the species has changed, in eV", "methods_and_checks": ["Plane-wave PAW DFT in VASP 6.6.1, as the difference of total energies with and without a core hole, corrected on a surface for the hole's periodic images. Each functional takes the same structure, which r²SCAN+rVV10 in our DFT code relaxed, mostly from a learned potential's proposal. Each element's binding energies are tied to one measured line, so the functionals' agreement on their size shows little, and it's their changes between members that test them. The runs have a frozen core, and on our test molecules r²SCAN's 2p shifts of Al, Si, P and S were on average 6 to 7% larger than all-electron PySCF's, by up to 0.6 eV, and some metals' were off by as large a share or more. A small shift whose initial- and final-state parts nearly cancel can be off by a larger one. A member with unlike atoms of an element gives the sort that its note names. Unless the quantity names an element, that atom can be of another element from one member to the next, as the one that binds comes first. Outside metals each face has its own zero, its vacuum level, so a change of binding energy between faces includes that of their potentials, and spectra wouldn't show it as it stands. Members can differ in their site and coverage, and their own records have the known errors."], "members": [{"member": "H₂O", "note": "1s of surface O bonded to Si, and to In of the species; its sort is unchecked against measurements", "r²SCAN": -1.65, "HSE06": -1.67, "PBEsol": -1.56}, {"member": "NH₃", "note": "1s of surface O bonded to Si, and to In of the species; its sort is unchecked against measurements", "r²SCAN": -1.42, "HSE06": -1.44, "PBEsol": -1.33}], "agreement": {"margin": 0.1, "all methods": {"on_each_member's_sign": {"agree": 2, "disagree": 0}, "on_each_pair's_order": {"agree": 1, "disagree": 0}}, "HSE06 against r²SCAN": {"on_each_member's_sign": {"agree": 2, "disagree": 0}, "on_each_pair's_order": {"agree": 1, "disagree": 0}, "mean_difference": -0.02, "mean_absolute_difference_as_percent_of_the_mean_size": 1.3, "mean_absolute_difference_in_changes_between_members_as_percent_of_their_mean_size": 0.0}, "PBEsol against r²SCAN": {"on_each_member's_sign": {"agree": 2, "disagree": 0}, "on_each_pair's_order": {"agree": 1, "disagree": 0}, "mean_difference": 0.09, "mean_absolute_difference_as_percent_of_the_mean_size": 5.9, "mean_absolute_difference_in_changes_between_members_as_percent_of_their_mean_size": 0.0}}}]}